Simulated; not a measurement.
{"formula": "Cs3NaNp2Te6", "space_group": "C2/m", "property": "Bader charges", "method": {"name": "r²SCAN+rVV10, with Bader's analysis of the density", "program": "our DFT code", "known_error": "In our tests on over 100 crystals, our DFT code's and VASP's mean charges of an element differed by 0.01 e in the median, and by about 0.3 e at most, in perchlorates, where our DFT code's match a calculation with all the electrons."}, "notes": ["A Bader charge is not an oxidation state: in a salt it's usually smaller, and in an alloy it also counts how the atoms share the space.", "Our own script averages the atoms' charges, and gives any maximum of the density on a bond between two like atoms of a non-metal or metalloid to those atoms.", "The values leave out spin–orbit coupling.", "The remaining notes are on the crystal's structure and ground state.", "A partly filled 5f shell has several states in r²SCAN, and a calculation can end in one that is up to 0.1 eV per atom above the lowest, with another gap and another ranking of the magnetic orders.", "The ground state's moments on neptunium are the spins alone, without the orbital moments that spin–orbit coupling brings. The real moments on neptunium, and their order, may be quite different, or they may vanish.", "With moments on an open 5f shell, the gap in r²SCAN+rVV10 was typically one to two thirds of HSE06's in our tests, both without spin–orbit coupling, which may narrow them.", "With spin–orbit coupling a gap in r²SCAN+rVV10 is usually too narrow, so it needn't be nearer the real one than the gap without.", "r²SCAN+rVV10 can choose the wrong magnetic order, or give one to a crystal that really has none."], "caution": "The crystal's structure or ground state is in some doubt; see the notes after the results.", "structure": {"cell": {"a": 7.955, "b": 13.758, "c": 9.175, "beta": 106.55}, "sites": [["Cs", "2a", 0, 0, 0], ["Cs", "4g", 0, 0.3451, 0], ["Na", "2d", 0, 0.5, 0.5], ["Np", "4h", 0, 0.1679, 0.5], ["Te", "4i", 0.2092, 0, 0.6863], ["Te", "8j", 0.2424, 0.3222, 0.6942]], "relaxed_in": "r²SCAN+rVV10", "starting_structure": "a calculated one from the Alexandria database"}, "values": {"mean_charges_e": {"Cs": 0.76, "Na": 0.86, "Np": 1.74, "Te": -1.1}, "mean_basin_volumes_Å3": {"Cs": 40.5, "Na": 10.6, "Np": 22.7, "Te": 50.6}}, "ground_state": {"method": "r²SCAN+rVV10", "program": "our DFT code", "energy_above_hull_meV_per_atom": 35, "magnetic_order": "antiferromagnetic"}, "notes_on_the_results": {"notes": ["The remaining notes are on the crystal's structure and ground state.", "The ground state's band edges weren't searched for again with spin–orbit coupling, so its gap with that may be too wide."]}, "run_times": {"this_property": ["Our DFT code, r²SCAN+rVV10 single point with Bader charges (24 atoms, 48 k-points, spin-polarised): 13 min on 16 vCPUs (AMD EPYC)."]}}